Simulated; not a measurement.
{"formula": "CuFeO2", "space_group": "R-3m", "property": "relaxed structure and ground state", "method": {"name": "revPBE+D3", "program": "dft", "in_general": "The crystal is relaxed with density functional theory in a plane-wave PAW code, using revPBE+D3, with spin. That is revPBE, a GGA functional, with the D3(BJ) correction for dispersion forces. DFT starts from a learned potential's guess (PET-MAD or PET-OMat) where that lies near the starting structure, and from the starting structure too where the guess goes far. A few collinear magnetic orders are tried wherever a moment survives, and the relaxation keeps the starting symmetry unless such an order lowers it. All this is at 0 K, for perfectly ordered crystals, without zero-point energy, spin–orbit coupling or a Hubbard U."}, "caution": "Some of these results are doubtful; see the notes after them.", "structure": {"cell": {"a": 3.02, "c": 17.25}, "sites": [["Cu", "3a", 0, 0, 0], ["Fe", "3b", 0, 0, 0.5], ["O", "6c", 0, 0, 0.1063]], "relaxed_in": "revPBE+D3", "starting_structure": "a measured one from the Crystallography Open Database", "before_relaxation": {"space_group": "R-3m", "cell": {"a": 3.035, "c": 17.166}, "sites": [["Cu", "3a", 0, 0, 0], ["Fe", "3b", 0, 0, 0.5], ["O", "6c", 0, 0, 0.104]]}}, "values": {"volume_Å3_per_atom": 11.36, "density_g_per_cm3": 5.53, "formation_energy_eV_per_atom": -0.759, "band_gap_eV": 0.21, "least_direct_gap_eV": 0.29, "magnetic_order": "antiferromagnetic", "net_spin_moment_μB_per_formula_unit": 0.0, "largest_atomic_spin_moment_μB": 3.6}, "measured": ["Measured at an unlisted temperature: a = 3.035 Å and c = 17.166 Å (Solid State Sciences 5, 1239, 2003; COD 1533117). The relaxed volume is 0.5% smaller. In the measured cell, the relaxed fractional coordinates put every atom within 0.04 Å of its measured place."], "notes_on_the_results": {"notes": ["Relaxed CuFeO₂: space group R-3m, 4 atoms in the primitive cell, 11.36 Å³ per atom, 5.53 g/cm³", "Neighbours: Cu has 2 O at 1.83 Å (180° apart). Fe has 6 O at 2.03 Å [FeO₆ octahedron, angles 84 to 96°]. O has 1 Cu at 1.83 Å and 3 Fe at 2.03 Å. The shortest Cu–Cu distance is 3.02 Å, Fe–Fe 3.02 Å and Cu–Fe 3.36 Å.", "Formation energy: −0.759 eV per atom, from fcc Cu (space group Fm-3m), ferromagnetic bcc Fe (space group Im-3m) and O₂ molecules.", "Magnetism: antiferromagnetic, with no net moment. Spins are opposed in 2/3 of the Fe–Fe pairs at 3.02 Å. The moments within atomic spheres, whose radii are about 0.4 of each atom's shortest bond and so grow with it, are Fe ±3.60, O ±0.08 μB.", "This is the lowest state found from 17 collinear starts. On the structure relaxed from parallel spins, rougher runs with fewer k-points give the states these energies in meV per Fe, by the share of Fe–Fe pairs that are opposed: this order (2/3 at 3.01 Å, 1/3 at 5.21 Å and 2/3 at 6.05 Å), −103; 2/3 at 3.01 Å, 1/3 at 5.21 Å and 1/3 at 6.05 Å, −99; 2/3 at 3.01 Å, 2/3 at 5.21 Å and 2/3 at 6.05 Å, −96; 2/3 at 3.01 Å, 2/3 at 5.21 Å and 1/3 at 6.05 Å, −89; parallel, 0. With each relaxed and with the full k-points, this state lies 113 meV per Fe below parallel spins. The list leaves out further states, from −65 up.", "By our own fit to the orders' energies, the Fe–Fe pairs at 3.01 Å favour opposed spins, yet this order has 1/3 of them parallel. So a non-collinear order, which this search leaves out, is likely to be lower.", "This order strains the crystal by up to 0.8% and shifts atoms by up to 0.01 Å, which is averaged out in the structure above.", "Band gap (revPBE+D3): 0.21 eV, indirect. The least direct gap is 0.29 eV. That is in the zone of the magnetic cell, which is 4 times as large as the crystal's primitive cell and folds its bands."]}, "run_times": {"this_calculation": ["revPBE+D3 single point, 21 runs: from 3 s (4 atoms, 400 k-points, light settings) to 33 s (16 atoms, 128 k-points, spin-polarised, light settings) on 4 vCPUs, summing to 4.2 min.", "revPBE+D3 single point, 2 runs (16 atoms, spin-polarised): 8 s (216 k-points) and 10 s (400 k-points, light settings) on 16 vCPUs (AMD EPYC).", "revPBE+D3 relaxation, 3 runs (4 atoms): from 14 s (1,323 k-points, 4 steps) to 24 s (864 k-points, spin-polarised, 6 steps) on 4 vCPUs (Intel Xeon), summing to 58 s.", "revPBE+D3 relaxation, 3 runs: from 8 s (4 atoms, 5,776 k-points, 5 steps) to 20 s (16 atoms, 120 k-points, spin-polarised, 5 steps) on 16 vCPUs, summing to 40 s.", "revPBE+D3 single point with band energies, 2 runs (16 atoms, 216 k-points, spin-polarised): 14 s (bands at 26 k-points) and 21 s (bands at 190 k-points) on 16 vCPUs (AMD EPYC).", "s-dftd3, D3 dispersion energies at several volumes (4 atoms): 1 s on 4 vCPUs (AMD EPYC).", "Together these used 45 vCPU-minutes."]}}